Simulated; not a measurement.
{"formula": "CsRbMnCl4", "space_group": "P2_1/m", "property": "Bader charges", "method": {"name": "r²SCAN+U+rVV10 (U = 1.7 eV on Mn), with Bader's analysis of the density", "program": "our DFT code", "known_error": "In our tests on over 100 crystals, our DFT code's and VASP's mean charges of an element differed by 0.01 e in the median, and by about 0.3 e at most, in perchlorates, where our DFT code's match a calculation with all the electrons."}, "notes": ["A Bader charge is not an oxidation state: in a salt it's usually smaller, and in an alloy it also counts how the atoms share the space.", "Our own script averages the atoms' charges, and gives any maximum of the density on a bond between two like atoms of a non-metal or metalloid to those atoms.", "The remaining notes are on the crystal's structure and ground state.", "In our tests on five chlorides and bromides, the gap in r²SCAN with a U was up to 1.5 eV too narrow.", "r²SCAN+U+rVV10 can choose the wrong magnetic order, or give one to a crystal that really has none."], "caution": "The crystal's structure or ground state is in some doubt; see the notes after the results.", "values": {"mean_charges_e": {"Cs": 0.88, "Rb": 0.86, "Mn": 1.37, "Cl": -0.78}, "mean_basin_volumes_Å3": {"Cs": 38.8, "Rb": 27.7, "Mn": 13.6, "Cl": 35.2}}, "structure": {"cell": {"a": 6.626, "b": 7.205, "c": 10.004, "beta": 112.37}, "sites": [["Cs", "2e", 0.1418, 0.25, 0.3992], ["Rb", "2e", 0.3106, 0.25, 0.977], ["Mn", "2e", 0.6716, 0.25, 0.7758], ["Cl", "2e", 0.8512, 0.25, 0.0328], ["Cl", "2e", 0.9157, 0.25, 0.6588], ["Cl", "4f", 0.5564, 0.489, 0.2798]], "relaxed_in": "r²SCAN+U+rVV10 (U = 1.7 eV on Mn)", "starting_structure": "a calculated one from the Alexandria database"}, "ground_state": {"method": "r²SCAN+U+rVV10", "program": "our DFT code", "energy_above_hull_meV_per_atom": 38, "magnetic_order": "antiferromagnetic", "kind_of_order_is_decided_in_this_method": false}, "notes_on_the_results": {"notes": ["The remaining notes are on the crystal's structure and ground state.", "The crystal's relaxation moved far from the starting structure.", "The magnetic order is undecided, since the lowest states are too close to rank with confidence.", "The gap depends on the order: in r²SCAN+U+rVV10 and on the same k-points, another state, with a net moment of 5.0 μB per formula unit, has a gap that is 0.16 eV narrower."]}, "run_times": {"this_property": ["Our DFT code, r²SCAN+U+rVV10 single point with Bader charges (14 atoms, 90 k-points, spin-polarised): 51 s on 16 vCPUs (Intel Xeon)."]}}